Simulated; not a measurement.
{"formula": "KAu(SeO4)2", "space_group": "C2/m", "property": "effective masses", "method": {"name": "r²SCAN without spin–orbit coupling or phonons, as the bare bands' conductivity masses, averaged over each edge's carriers at 300 K", "program": "The DFT code and BoltzTraP2 26.3.1"}, "notes": ["A carrier's mass is the harmonic mean over directions.", "The distance to the next band is the least at one k-point, among the states within 0.1 eV of the edge.", "Spin–orbit coupling on its heavy atoms can change the masses markedly.", "Values are capped at 50 mₑ. A heavier mass is only rough, and the interpolation's noise can make it far too light.", "Coordinates of k are in the reciprocal axes of the conventional cell.", "The remaining notes are on the crystal's structure and ground state.", "In our tests on compounds of Rh, Ir, Pd, Pt or Au with oxygen or a halogen, the gap in r²SCAN was typically 30 to 50% narrower than HSE06's, which may itself be too wide."], "caution": "Some of these results are doubtful; see the notes after them.", "structure": {"cell": {"a": 10.766, "b": 5.249, "c": 7.172, "beta": 117.15}, "sites": [["K", "2a", 0, 0, 0], ["Au", "2d", 0, 0.5, 0.5], ["Se", "4i", 0.2009, 0, 0.6613], ["O", "4i", 0.1717, 0, 0.4201], ["O", "4i", 0.3601, 0, 0.8408], ["O", "8j", 0.1194, 0.2485, 0.7164]], "relaxed_in": "r²SCAN", "starting_structure": "a calculated one, made by putting other elements into a structure from the Materials Project or the Crystallography Open Database and relaxing it with the learned potential PET-OMat"}, "values": {"electron_mass_mₑ": 1.9, "electron_masses_by_direction_mₑ": {"along b": 0.68, "at 11° from the normal to the bc plane": 8.6, "at 11° from c": "over 50"}, "electron_density_of_states_mass_mₑ": 6.2, "effective_density_of_conduction_states_at_300_K_per_cm3": 3.9e+20, "conduction_bottom_at": "near k = (0.01, 0.5, 0.49)", "distance_to_the_next_conduction_band_eV": 3.06, "hole_mass_mₑ": 5.1, "hole_masses_by_direction_mₑ": {"along b": 1.9, "at 11° from the normal to the bc plane": 21, "at 11° from c": "over 50"}, "hole_density_of_states_mass_mₑ": 12, "effective_density_of_valence_states_at_300_K_per_cm3": 1e+21, "valence_top_at": "zone-boundary point k = (0.5, 0.5, 0)", "distance_to_the_next_valence_band_eV": 0.41}, "ground_state": {"method": "r²SCAN", "program": "dft", "energy_above_hull_meV_per_atom": 0, "magnetic_order": "none"}, "notes_on_the_results": {"notes": ["Electrons, whose edge lies at a point near k = (0.01, 0.5, 0.49): 0.68 mₑ along b, 8.64 at 11° from the normal to the bc plane and 110 at 11° from c, with a harmonic mean of 1.89. Their density-of-states mass, with all bands and valleys, is 6.25 mₑ. At the edge's own wavevector, the next band lies 3.65 eV higher. Among the states within 0.1 eV of the edge, that vertical distance falls to about 3.06 eV.", "The valence band comes within 0.02 eV of its top at a point near k = (0.01, 0.5, 0.49) too.", "Holes, whose edge lies at the zone-boundary point k = (0.5, 0.5, 0): 1.85 mₑ along b, 21.3 at 11° from the normal to the bc plane and 210 at 11° from c, with a harmonic mean of 5.06. Their band comes within 0.02 eV of that edge at a point near k = (0.01, 0.5, 0.49), where the gap counts as direct. Their density-of-states mass, with all bands and valleys, is 12.0 mₑ. At the edge's own wavevector, the next band lies 0.63 eV lower. Among the states within 0.1 eV of the edge, that vertical distance falls to about 0.41 eV.", "The gap of these bands, 1.87 eV, is well under HSE06's with spin–orbit coupling, 3.26, so their edges may be other states than the real ones, or have other shapes."], "on_the_method": {"known_error": "We have no test on bands as narrow as its holes', whose masses depend strongly on the functional, and whose real carriers often hop as small polarons."}}, "run_times": {"this_property": ["r²SCAN single point with band energies, 2 runs (12 atoms, 60 k-points): 11 s (bands at 1 k-point) and 23 s (bands at 86 k-points) on 4 vCPUs (Intel Xeon).", "r²SCAN single point with band energies, 4 runs (12 atoms, 60 k-points): from 12 s (bands at 320 k-points) to 16 s (bands at 267 k-points) on 16 vCPUs (Intel Xeon), summing to 56 s.", "BoltzTraP2, band interpolation and Boltzmann transport (12 atoms, 3 bands, 613 irreducible k-points): 6 s on 4 vCPUs (AMD EPYC).", "Together these used 18 vCPU-minutes."]}}